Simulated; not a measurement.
{"formula": "Cu2HgSnS4", "space_group": "Pmn2_1", "property": "lattice thermal conductivity", "of": {"temperature_K": 600}, "method": {"name": "the phonons' Boltzmann equation with three-phonon, four-phonon and isotope scattering but none by electrons, and wave-like tunnelling between branches, on forces from r²SCAN", "program": "The DFT code, phono3py 4.13 and FourPhonon 1.3, with our own scripts for the force constants", "known_error": "In our tests near 300 K, some in PBEsol, crystals that were too anharmonic for this method or had imaginary modes came out at 0.3 to 4 times the measured value."}, "notes": ["The crystal is taken as perfectly ordered, and any mixing of its elements on one kind of site, as in a solid solution, would usually lower the conductivity, and greatly if their masses differ widely.", "In r²SCAN the crystal has no gap, or one of under 0.1 eV. Heat that electrons carry, which is most of a good metal's, is left out, and so is their scattering of phonons. In our test, InAs, InSb and black phosphorus, whose calculated gaps are under 0.1 eV, came within 13% of their measured conductivities. Cu, TiC and θ-TaN came within 15% of the lattice's part in published calculations that have that scattering, but W was 4 times as high. Al was about 2 to 3.5 times as high as published even without it. TiN, HfN, TaC and NbC, which were checked for their high values, were 4 to 9 times as high as published lattice parts.", "The supercells' electrons are smeared by 0.2 eV, which weakens any anomaly that comes from the Fermi surface.", "Wavevectors q are in the reciprocal axes of the conventional cell.", "The values leave out spin–orbit coupling.", "The remaining notes are on the crystal's structure and ground state.", "r²SCAN puts Cu's and Ag's filled d levels too high, so such a compound's gap is typically 0.6 to 1.1 eV too narrow, and can close."], "caution": "Some of these results are doubtful; see the notes after them.", "values": {"conductivity_W_per_m_K": null}, "structure": {"cell": {"a": 7.854, "b": 6.737, "c": 6.45}, "sites": [["Cu", "4b", 0.2501, 0.1647, 0], ["Hg", "2a", 0, 0.3379, 0.5069], ["Sn", "2a", 0, 0.6733, 1.0004], ["S", "2a", 0, 0.3216, 0.904], ["S", "2a", 0, 0.701, 0.3787], ["S", "4b", 0.2576, 0.1479, 0.3563]], "relaxed_in": "r²SCAN", "starting_structure": "a guess, made by putting other elements into a known structure and scaling its cell"}, "ground_state": {"method": "r²SCAN", "program": "dft", "energy_above_hull_meV_per_atom": 10, "magnetic_order": "none"}, "notes_on_the_results": {"notes": ["The conductivity isn't settled, since in displacements as large as thermal motion's at 600 K the cubic forces are 34.8% of the harmonic ones, and we trust force constants of the lattice at rest only up to 30%. Its phonons' widths are on average 6.8% of their frequencies. The fitted force constants give no imaginary phonon.", "The solution itself came to 0.89 W/(m K), as a mean over directions. That and the figures below may be far off, and count as no values. In our tests, crystals that were too anharmonic mostly came out at 0.4 to 0.9 times their measured conductivities, but CuI at 4 times. The force constants were fitted to the forces in 86 randomly displaced supercells, without the long-range forces of Born charges, which need a gap.", "By direction, the solution came to 0.99 W/(m K) along a, 0.79 along b and 0.88 along c.", "The heat capacity is 1.90 MJ/(m³ K). In displacements as large as classical thermal motion's, the cubic forces are 35% of the harmonic ones. The strongest bonds set that figure, which says little of a loosely held atom. Over all the modes, most of which carry little heat, the phonons' widths are on average 6.8% of their frequencies, and would be 3.8% without four-phonon scattering. Four-phonon collisions make 36% of the scattering of those that carry the heat.", "Half of the heat is carried by phonons below 25 cm⁻¹, and nine tenths below 91, in a spectrum that reaches 351 and whose widest gap runs from 141 to 217. Half is carried by free paths of over 29 nm, in modes that hold 0.29% of the heat capacity. Half is carried by phonons that are faster than 1.8 km/s, and half by those that live longer than 15 ps. These medians follow whichever modes still carry the heat, so more scattering can raise them.", "By frequency, in steps of 20 cm⁻¹ from zero, the shares of the heat are 34, 39, 4, 8, 8 and 4%, with 2% above 120. By branch, counted from the lowest at each wavevector, the first 6 carry 30, 32, 8, 3, 0 and 0%, and the other 42 together 26%.", "These are the 8 modes with the largest shares of the heat on this mesh of 441 wavevectors, each with its number of equivalent wavevectors, its frequency, speed and lifetime, and their joint share: branch 2 at q = (0, 1/7, 0), ×2, 13 cm⁻¹, 1.8 km/s, 99 ps, 5.4%; branch 1 at q = (0, 0, 1/9), ×2, 11 cm⁻¹, 1.8 km/s, 130 ps, 5.2%; branch 2 at q = (1/7, 0, 0), ×2, 12 cm⁻¹, 1.9 km/s, 87 ps, 4.2%; branch 1 at q = (1/7, 0, 1/9), ×4, 16 cm⁻¹, 1.8 km/s, 47 ps, 3.5%; branch 3 at q = (0, 1/7, 0), ×2, 29 cm⁻¹, 3.6 km/s, 16 ps, 3.4%; branch 1 at q = (1/7, 0, 0), ×2, 11 cm⁻¹, 1.8 km/s, 74 ps, 3.3%; branch 2 at q = (0, 0, 1/9), ×2, 11 cm⁻¹, 1.8 km/s, 80 ps, 3.3%; branch 2 at q = (1/7, 1/7, 0), ×4, 18 cm⁻¹, 1.8 km/s, 39 ps, 3.1%. The modes nearest Γ also stand for the longer waves that the mesh misses, so their shares, and those of the lowest frequencies, depend on the mesh. The four-phonon rates are sampled at random, so the lifetime and share of a mode that is scattered mostly that way can be far off.", "It would be 63% higher without four-phonon scattering, the same with one isotope of each element, and the same by relaxation times, which treat every collision as resisting the flow. Tunnelling between modes gives 18% of it, or 0.16 W/(m K), which is left out of the shares of the heat above. Our own correction for the longest sound waves, which phono3py's mesh samples poorly, gives 16% of the conductivity. In grains of 100 nm, whose walls scatter every phonon, it is 0.66 W/(m K), or 74% as much. That includes 0.16 W/(m K) of tunnelling, which was calculated again with the walls' scattering added to the modes' widths. Of the heat in those grains, tunnelling aside, half is carried below 31 cm⁻¹ and nine tenths below 100, and the lowest three branches carry 58%. With tunnelling, the conductivity within such a grain is 0.76 W/(m K) along a, 0.57 along b and 0.65 along c. Tunnelling isn't calculated again for the mean values without four-phonon scattering and with one isotope of each element, but is held at 0.16 W/(m K).", "By the fitted force constants, the lowest optical mode at Γ is 31 cm⁻¹, moving the atoms mostly along a, with 79% of its kinetic energy on Hg and 13% on Sn; and the lowest mode of the waves that double the cell, at q = (0, 1/2, 0), is 25 cm⁻¹, moving the atoms mostly along a, with 67% of its kinetic energy on Hg, 12% on S and 12% on Cu. Under 40 cm⁻¹ the fit can be off by tens of cm⁻¹, and can hide a weak instability. A mode can be low because its atoms are heavy, so these shares needn't show which atom is held most loosely.", "At 600 K its phonons are strongly damped. Heat then also shifts their frequencies, which is left out, and can change the value by a third or more.", "A separate calculation of its harmonic spectrum, by frozen waves, found no imaginary mode at its own wavevectors."]}, "run_times": {"this_property": ["Drawing of randomly displaced supercells: 2 s on 4 vCPUs (Intel Xeon).", "r²SCAN single point, 90 runs: from 22 s (48 atoms, 18 k-points) to 3.3 min (80 atoms, 36 k-points) on 16 vCPUs (Intel Xeon), summing to 1.7 h.", "phono3py and FourPhonon, phonon Boltzmann transport with three-phonon scattering and randomly sampled four-phonon processes, after a fit of force constants to given forces (16 atoms, 441 three-phonon q-points): 3.0 min on 16 vCPUs (Intel Xeon).", "Together these used 29 vCPU-hours."]}}